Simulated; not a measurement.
{"material": "amorphous SiO₂/largely crystalline HfO₂ with an oxide layer of 75% Lu and 25% Rb", "family": "dipole layers between amorphous silica and largely crystalline hafnia", "design": {"dopant": "Rb", "codopant": "Lu", "share": 75}, "added_cations_1e14_per_cm2": {"Lu": 5.44, "Rb": 1.81}, "method": "Learned potentials made this structure. NEP89 quenched the two films, and PET-MAD relaxed them, and then, with every mass set to 25 u, melted the middle of the stack at 5000 K, held it at 3200 K for 4.5 ps, cooled it to 1400 K in 9 ps and then to 100 K, and relaxed it. r²SCAN at 500 eV (PAW, Γ point, dipole correction) then relaxed it for up to 12 steps, towards 0.12 eV/Å. Atoms tagged 0 stayed where the potentials put them, and those tagged 2 moved as one body. The undoped stacks' and crystalline oxides' values were calculated beforehand in the DFT code, with the same PAW files. A threshold shift is the vacuum step of a blank, which is the same stack with a layer of HfO₂, less this stack's.", "check_against_measurements": "This method missed its check: for six elements, differences between mean shifts were 0.32 V off, where 0.25 was allowed and predicting no change gives 0.44. That supports a large change's direction, and not its size. The other quantities are unchecked. No measured shift was compared for Lu. No measured shift was compared for Rb.", "limits": "There is no silicon channel, gate metal or fixed charge, and the layer was put at the interface by hand. The potentials have no explicit long-range electrostatics. PET-MAD's energies favour large dipoles more than r²SCAN's do, so it probably exaggerates differences between layers. The slab's free faces can set its gap. The melt's height is fixed by an assumed volume for each oxide, which the added thickness mostly repeats.", "note": "This is one small glass. Its step scatters from glass to glass by 0.6 to 1.2 V, depending on the layer, so only the mean of many is a prediction. A state's shares are as the DFT code divides it among the atoms, and another division would give other shares.", "zero_of_the_shifts": "The blank only adds HfO₂ to HfO₂, which should shift nothing, yet its vacuum step lies 0.26 ± 0.05 V from that of the stack with no layer, for an unknown cause. So the zero of these shifts is unsure by about that much, and those from the blank were mostly more negative than the measured ones.", "threshold_shift_of_all_cells_V": {"mean": -0.663, "standard_error": 0.092, "cells": 127, "mean_from_the_stack_with_no_layer": -0.401}, "r2SCAN": {"vacuum_step_hafnia_less_silica_eV": -1.023, "slab_gap_eV": 3.849, "highest_filled_state_shares": {"Si": 0.01, "O": 0.91, "Hf": 0.05, "Lu": 0.03, "Rb": 0.0}, "lowest_empty_state_shares": {"Si": 0.0, "O": 0.39, "Hf": 0.61, "Lu": 0.0, "Rb": 0.0}, "threshold_shift_V": -0.45, "largest_force_left_eV_per_angstrom": 0.478, "dopants": {"Lu": {"effective_coordination_number": 5.49, "oxygen_bond_angstrom": 2.219, "share_of_its_oxygens_on_Si": 0.39, "share_of_its_oxygens_on_Hf": 0.57}, "Rb": {"effective_coordination_number": 4.89, "oxygen_bond_angstrom": 2.915, "share_of_its_oxygens_on_Si": 0.55, "share_of_its_oxygens_on_Hf": 0.45}}, "Si_O_Si_bridges": 44, "oxygens_on_one_Si": 8, "O_O_bonds": 0}, "structure_from_the_learned_potentials": {"cell_angstrom": [10.5, 10.5, 29.0], "elements": "Si Si O O O O O Si O O Si O O O Si O O O Si O O Si Si O O O O Si O O O O Si O Si O Si O Si O O O O O Si O Si Si Si O O Si Si O O O O O O Si O O O O O Si O Si Si O Si O O O O Hf O Hf Hf Hf O O O O O O Hf Hf Hf O O O Hf Hf Hf O O O O O Hf O O O O Hf Hf O O Hf O Hf O O O Hf Hf O O O Hf Hf O O Hf O Hf Hf O Hf O Hf O O O O O O O O O O O O Lu O Lu O Lu O O Lu O Rb O O O Lu Rb O Lu O", "tags": "000111010100000011001001000110110001111011011111100000000101101100010110222122122112112112122112112122221111222212121212121111222122111111112222111111111111111111", "positions_angstrom": [[7.484, 8.54, 6.322], [7.099, 0.85, 6.311], [1.597, 6.34, 5.98], [5.195, 1.245, 13.371], [4.734, 5.237, 11.823], [8.209, 9.847, 11.773], [4.735, 9.194, 8.989], [1.985, 10.253, 11.385], [6.748, 2.186, 5.444], [1.406, 9.39, 12.621], [2.865, 2.581, 6.447], [6.34, 3.605, 7.555], [8.898, 7.745, 6.369], [1.711, 3.65, 6.011], [1.023, 4.974, 6.622], [5.766, 0.5, 7.211], [3.994, 5.611, 14.383], [4.848, 2.682, 11.012], [5.43, 6.338, 6.086], [4.28, 2.982, 5.807], [7.89, 0.195, 14.145], [6.027, 9.98, 8.461], [9.657, 0.68, 8.141], [10.152, 3.088, 11.527], [5.428, 6.012, 7.701], [2.886, 7.628, 7.937], [1.308, 4.886, 8.224], [4.602, 4.627, 13.309], [0.17, 7.417, 11.305], [9.919, 5.189, 6.43], [6.851, 10.366, 9.79], [9.041, 5.072, 13.091], [6.574, 5.019, 8.338], [10.076, 2.051, 8.935], [5.82, 3.424, 6.014], [0.801, 0.735, 10.858], [8.094, 9.32, 13.329], [3.622, 3.278, 13.151], [0.424, 8.074, 12.83], [6.456, 7.503, 5.656], [3.698, 4.622, 9.526], [9.248, 5.346, 10.463], [7.07, 8.876, 7.87], [0.989, 7.192, 14.047], [4.907, 4.259, 10.546], [6.306, 4.721, 9.878], [8.942, 4.239, 11.703], [4.172, 1.948, 12.326], [8.191, 9.494, 10.212], [3.097, 2.569, 8.047], [2.08, 8.963, 5.851], [1.762, 10.338, 6.681], [2.645, 7.499, 6.332], [8.332, 1.097, 7.331], [2.472, 10.2, 8.125], [7.482, 9.965, 5.511], [10.321, 6.966, 8.381], [2.545, 9.105, 10.362], [4.007, 6.961, 5.643], [9.703, 6.874, 10.055], [3.12, 0.803, 11.904], [2.395, 1.121, 5.926], [9.392, 10.061, 9.271], [1.724, 3.094, 10.159], [0.201, 0.15, 7.011], [9.241, 6.435, 7.259], [7.943, 5.784, 7.951], [0.377, 2.227, 10.367], [3.154, 8.936, 8.859], [8.392, 7.868, 10.094], [2.426, 3.834, 8.927], [5.884, 4.93, 5.358], [5.767, 4.161, 21.625], [5.77, 7.662, 21.619], [8.295, 0.668, 21.819], [0.376, 7.825, 19.546], [8.292, 7.666, 21.816], [4.511, 0.661, 23.203], [5.609, 0.607, 19.5], [9.76, 4.164, 23.214], [3.041, 7.658, 21.81], [1.55, 7.98, 17.93], [4.357, 5.926, 19.829], [0.52, 0.674, 21.621], [4.17, 4.342, 17.888], [1.434, 5.91, 19.886], [4.512, 4.159, 23.208], [8.212, 2.408, 18.401], [3.096, 9.45, 18.047], [5.801, 2.413, 23.582], [9.648, 2.351, 19.867], [0.516, 4.162, 21.631], [9.761, 7.665, 23.203], [7.917, 5.881, 17.672], [0.327, 4.015, 19.491], [3.361, 2.407, 23.637], [4.428, 9.372, 19.597], [7.062, 7.806, 17.98], [0.552, 9.416, 23.566], [2.407, 6.237, 16.384], [1.929, 9.412, 22.098], [0.518, 7.66, 21.621], [3.045, 0.664, 21.812], [3.362, 9.409, 23.624], [1.653, 4.04, 17.996], [0.384, 0.686, 19.435], [5.503, 4.242, 19.533], [9.599, 6.774, 18.491], [8.611, 5.92, 23.636], [9.764, 0.665, 23.206], [5.771, 0.672, 21.623], [1.925, 2.412, 22.111], [3.759, 9.348, 16.042], [5.8, 9.412, 23.57], [4.429, 2.441, 19.598], [7.177, 5.914, 22.108], [3.053, 2.409, 18.079], [8.292, 4.165, 21.828], [6.251, 6.02, 16.117], [3.362, 5.914, 23.634], [5.637, 7.646, 19.482], [7.179, 9.416, 22.106], [1.668, 2.39, 19.922], [9.654, 9.454, 19.572], [8.312, 9.505, 18.066], [6.94, 2.394, 19.973], [4.509, 7.659, 23.198], [1.924, 5.909, 22.11], [8.613, 9.415, 23.634], [2.834, 5.863, 18.287], [0.551, 5.916, 23.582], [7.177, 2.415, 22.113], [6.768, 4.009, 17.866], [6.961, 0.615, 17.953], [6.924, 9.433, 19.984], [9.249, 4.19, 18.201], [6.945, 5.868, 19.821], [4.338, 0.657, 17.859], [1.705, 9.503, 19.965], [9.595, 8.692, 13.549], [8.613, 2.414, 23.642], [5.8, 5.913, 23.575], [0.553, 2.411, 23.585], [3.041, 4.16, 21.825], [7.12, 2.116, 13.54], [6.086, 4.246, 13.901], [7.589, 6.103, 14.291], [8.968, 6.012, 15.929], [4.98, 0.783, 15.749], [7.674, 3.266, 11.826], [9.484, 8.879, 16.631], [4.226, 7.231, 15.763], [7.11, 8.08, 13.684], [1.226, 4.472, 14.103], [1.79, 0.677, 17.903], [4.195, 7.493, 17.913], [6.565, 2.249, 15.643], [0.239, 7.242, 16.146], [0.213, 0.391, 15.279], [3.738, 2.439, 16.125], [5.415, 3.972, 16.08], [9.483, 0.893, 17.855]]}, "structure_after_r2SCAN": {"cell_angstrom": [10.5, 10.5, 29.0], "elements": "Si Si O O O O O Si O O Si O O O Si O O O Si O O Si Si O O O O Si O O O O Si O Si O Si O Si O O O O O Si O Si Si Si O O Si Si O O O O O O Si O O O O O Si O Si Si O Si O O O O Hf O Hf Hf Hf O O O O O O Hf Hf Hf O O O Hf Hf Hf O O O O O Hf O O O O Hf Hf O O Hf O Hf O O O Hf Hf O O O Hf Hf O O Hf O Hf Hf O Hf O Hf O O O O O O O O O O O O Lu O Lu O Lu O O Lu O Rb O O O Lu Rb O Lu O", "tags": "000111010100000011001001000110110001111011011111100000000101101100010110222122122112112112122112112122221111222212121212121111222122111111112222111111111111111111", "positions_angstrom": [[7.484, 8.54, 6.322], [7.099, 0.85, 6.311], [1.597, 6.34, 5.98], [5.549, 1.192, 13.065], [4.616, 5.163, 11.799], [8.198, 9.86, 11.802], [4.735, 9.194, 8.989], [2.048, 10.247, 11.357], [6.748, 2.186, 5.444], [1.197, 9.506, 12.531], [2.865, 2.581, 6.447], [6.34, 3.605, 7.555], [8.898, 7.745, 6.369], [1.711, 3.65, 6.011], [1.023, 4.974, 6.622], [5.766, 0.5, 7.211], [4.622, 5.441, 14.442], [4.804, 2.656, 10.877], [5.43, 6.338, 6.086], [4.28, 2.982, 5.807], [7.839, -0.034, 14.228], [6.027, 9.98, 8.461], [9.657, 0.68, 8.141], [10.287, 2.951, 11.547], [5.428, 6.012, 7.701], [2.886, 7.628, 7.937], [1.308, 4.886, 8.224], [4.827, 4.436, 13.23], [0.286, 7.42, 11.14], [9.919, 5.189, 6.43], [6.86, 10.342, 9.795], [9.222, 4.863, 12.917], [6.574, 5.019, 8.338], [10.076, 2.051, 8.935], [5.82, 3.424, 6.014], [0.971, 0.711, 10.657], [8.0, 9.183, 13.295], [3.765, 3.133, 13.159], [0.438, 8.044, 12.651], [6.456, 7.503, 5.656], [3.715, 4.674, 9.432], [9.408, 5.309, 10.332], [7.07, 8.876, 7.87], [1.186, 7.196, 13.752], [4.872, 4.255, 10.49], [6.276, 4.783, 9.876], [9.103, 4.144, 11.482], [4.334, 1.865, 12.261], [8.199, 9.481, 10.217], [3.097, 2.569, 8.047], [2.08, 8.963, 5.851], [1.762, 10.338, 6.681], [2.645, 7.499, 6.332], [8.332, 1.097, 7.331], [2.472, 10.2, 8.125], [7.482, 9.965, 5.511], [10.321, 6.966, 8.381], [2.596, 9.062, 10.384], [4.007, 6.961, 5.643], [9.756, 6.87, 9.985], [3.194, 0.726, 11.976], [2.395, 1.121, 5.926], [9.39, 10.056, 9.274], [1.764, 3.141, 10.14], [0.201, 0.15, 7.011], [9.241, 6.435, 7.259], [7.943, 5.784, 7.951], [0.475, 2.197, 10.303], [3.154, 8.936, 8.859], [8.424, 7.85, 10.139], [2.446, 3.857, 8.899], [5.884, 4.93, 5.358], [6.645, 4.23, 21.266], [6.647, 7.731, 21.259], [9.173, 0.737, 21.46], [1.23, 7.942, 19.194], [9.17, 7.735, 21.457], [5.388, 0.73, 22.843], [6.458, 0.642, 19.171], [10.638, 4.233, 22.855], [3.918, 7.728, 21.45], [2.251, 8.291, 17.532], [5.211, 5.987, 19.476], [1.398, 0.744, 21.262], [5.009, 4.392, 17.53], [2.281, 5.992, 19.468], [5.39, 4.229, 22.849], [9.076, 2.52, 18.053], [3.945, 9.489, 17.691], [6.678, 2.483, 23.223], [10.53, 2.42, 19.489], [1.394, 4.231, 21.272], [10.639, 7.734, 22.844], [8.738, 5.946, 17.397], [1.232, 4.061, 19.141], [4.239, 2.476, 23.278], [5.28, 9.383, 19.28], [7.85, 7.866, 17.619], [1.43, 9.485, 23.206], [3.064, 6.449, 16.095], [2.807, 9.481, 21.739], [1.396, 7.73, 21.261], [3.922, 0.734, 21.453], [4.24, 9.479, 23.264], [2.489, 4.049, 17.592], [1.242, 0.752, 19.067], [6.337, 4.308, 19.189], [10.414, 6.948, 18.105], [9.489, 5.989, 23.277], [10.642, 0.735, 22.847], [6.649, 0.741, 21.264], [2.803, 2.481, 21.752], [4.703, 9.42, 15.756], [6.678, 9.482, 23.211], [5.31, 2.517, 19.257], [8.055, 5.983, 21.748], [3.939, 2.439, 17.716], [9.17, 4.234, 21.469], [7.061, 6.037, 15.795], [4.24, 5.984, 23.275], [6.447, 7.695, 19.128], [8.057, 9.485, 21.747], [2.55, 2.458, 19.582], [10.51, 9.547, 19.193], [9.113, 9.58, 17.7], [7.824, 2.408, 19.61], [5.387, 7.728, 22.838], [2.802, 5.978, 21.751], [9.491, 9.484, 23.275], [3.669, 5.878, 17.863], [1.429, 5.986, 23.223], [8.054, 2.485, 21.754], [7.62, 4.065, 17.548], [7.696, 0.626, 17.497], [7.799, 9.521, 19.619], [10.106, 4.304, 17.918], [7.812, 5.935, 19.481], [5.132, 0.679, 17.634], [2.574, 9.583, 19.639], [9.407, 8.252, 13.297], [9.491, 2.483, 23.282], [6.678, 5.982, 23.215], [1.43, 2.48, 23.226], [3.919, 4.23, 21.466], [7.471, 2.078, 13.087], [6.345, 3.912, 13.464], [8.354, 6.307, 14.119], [9.762, 6.04, 15.66], [6.155, 0.669, 15.637], [7.837, 3.198, 11.319], [10.18, 9.009, 16.18], [5.195, 7.331, 15.353], [6.941, 8.016, 13.712], [1.507, 4.495, 14.11], [2.604, 0.767, 17.525], [4.999, 7.531, 17.539], [7.581, 2.381, 15.246], [0.972, 7.359, 15.938], [0.939, 0.611, 15.017], [4.767, 2.379, 15.861], [6.256, 3.97, 15.722], [10.264, 0.963, 17.507]]}, "run_times": ["melt and quench of 2 cells with the learned potential PET-MAD, 64 runs (162 atoms): 2,003 to 5,338 s each on 4 vCPUs (AMD EPYC, Intel Xeon).", "r²SCAN relaxation, 128 runs (162 atoms): 145 to 901 s each on 16 vCPUs (AMD EPYC, Intel Xeon).", "HSE06 single point, 4 runs (162 atoms): 586 to 920 s each on 16 vCPUs (AMD EPYC, Intel Xeon)."]}